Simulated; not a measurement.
{"step": "CH3C(CH2)CH2* → tmm* + H*", "abbreviations": {"tmm": "trimethylenemethane, C4H6"}, "face": "Ru(10-11)", "about": "Part of a network of reactions for the thermal atomic layer deposition of Ru on itself. The slab was cut from the crystal at rev-vdW-DF2's lattice (a = 2.711, c = 4.276 Å), and is 6.5 Å thick, with its lowest 50% of atoms held. In rev-vdW-DF2 its surface energy is 10% above that of the lowest face that was tried, (0001). In rev-vdW-DF2's tests of this slab with Cl, CO and an adatom, a finer k-mesh than the energies' moved an energy of adsorption by up to 0.02 eV (1.0%), a wider cell (where the site was the same) by 0.008 eV (0.4%), and more held layers by 0.09 eV (4.8%), where the percentages are of those energies' mean size.", "method": "Plane-wave PAW DFT in our DFT code. rev-vdW-DF2 made the structures and vibrations, from starts that learned potentials proposed, and r²SCAN+rVV10, optB88-vdW and RPBE are single points on those structures. optB88-vdW is close kin to rev-vdW-DF2, so their agreement shows little, and RPBE has no dispersion, so it binds large fragments too weakly. A star marks what is adsorbed. Each fragment is alone in its cell on a clean face, where a film that grows is crowded and rough. Energies are electronic, with no zero-point energy unless they say so. The slab is Ru56, with its lowest 28 atoms held, in a cell of 0.93 nm² by 22.5 Å, with a dipole correction. Its k-mesh is 2×2 shifted for structures and 3×3 for energies, which are extrapolated from a Gaussian smearing of 0.2 eV. Each energy had a search for lower electronic states. rev-vdW-DF2's also tested for a magnet, and the other methods have spin only where it found one. Wavenumbers are with the slab held still, so by the reduced mass the stretch of a bond to one of its atoms is too low, by up to about half where that atom is much the lighter. Reactants and products are each at their lowest found, and apart, from runs that aren't among those timed here. Atoms count as bonded within 1.22 times the sum of their covalent radii plus 0.1 Å, and hollows of different stacking aren't told apart.", "search": "The learned potential PET-MAD began 18 scans and 40 guesses with the bonds half made, and refined the lowest, which it also tried at 24 other places. Another learned potential climbed from 32 copies of the lowest tops. DFT tried 4 of the lowest paths, and a lower one may exist. Moves between sites and conformers are taken to be faster than the step. One calculator jumped between all these structures, which is the likely cause of any warning on its trajectory's energy.", "known_errors": ["Against 15 barriers of small molecules on Ru, Rh, Ir and NiAl, derived from measurements (three are those of functionals that match molecular beams, one of them RPBE), the mean absolute error was 0.41 eV (46% of the mean size) in rev-vdW-DF2, 0.50 (55%) in r²SCAN+rVV10, 0.35 (39%) in optB88-vdW and 0.16 (18%) in RPBE. On average rev-vdW-DF2 put the 7 from the gas 0.56 eV (77%) too low, the 5 splittings on the surface 0.29 eV (31%) too low and the 3 recombinations 0.28 eV (22%) too high. In rev-vdW-DF2, 29 differences between them of over 0.2 eV (0.87 on average) were 58% off, and 86% had the right sign. So rev-vdW-DF2 missed our pass mark (0.2 eV and 25%, with differences under 50% off and 85% right in sign). RPBE met it. Trends between faces are barely tested. No measured case had a halogen, a precursor or a large ligand, or was on Mo or a silicide.", "A random 162 steps were searched again on PET-MAD alone, about three times as hard and from another seed. In rev-vdW-DF2 its top was over 0.1 eV lower (about 14% of a typical barrier) in 24, and that much higher in 11. Only 10 of the lower ones were converged saddles that lead to the products, and those were at most 0.5 eV lower.", "As a test of the program alone, VASP made r²SCAN+rVV10 single points on the same structures for 1099 steps of smaller fragments without spin. Its barriers differed from our DFT code's by a mean 0.004 eV (0.6% of their mean size), and by at most 0.03."], "outcome": "The top is a saddle that was converged on DFT's forces, with a negative curvature along its mode. DFT relaxations from its two sides gave the structures before and after it. Those could stop at 0.05 eV/Å, so either may be a shelf and no true minimum.", "top_above_the_reactants_eV": {"rev-vdW-DF2": 0.42, "r²SCAN+rVV10": 0.47, "optB88-vdW": 0.41, "RPBE": 0.56, "range": "0.15 eV, 32% of their mean size (0.06 eV without RPBE)"}, "reaction_energy_eV": {"rev-vdW-DF2": -0.4, "r²SCAN+rVV10": -0.44, "optB88-vdW": -0.42, "RPBE": -0.19, "range": "0.25 eV, 69% of their mean size (0.04 eV without RPBE)", "signs": "agree"}, "rates": {"about": "By transition-state theory, at kT/h over the highest in free energy of the top and the two sides, with no tunnelling, diffusion or count of equivalent paths. Where two fragments meet, a constant is per site, and is to be multiplied by both coverages. The adsorbate's atoms vibrate harmonically on a rigid slab, with imaginary modes and those under 50 cm⁻¹ raised to that, which understates the entropy of what is loosely bound.", "°C": [200, 300, 400], "forward": {"rev-vdW-DF2_zero_point_change_to_the_top_eV": -0.09, "rev-vdW-DF2_prefactor_over_the_top_at_300_°C_per_s": "3.1e+12", "log10_rate_constant_per_s": {"rev-vdW-DF2": [8.9, 9.6, 10.1], "r²SCAN+rVV10": [8.5, 9.2, 9.7], "optB88-vdW": [9.0, 9.7, 10.1], "RPBE": [7.5, 8.4, 9.0], "range": [1.5, 1.3, 1.1], "range_without_RPBE": [0.5, 0.5, 0.4]}}, "backward": {"rev-vdW-DF2_zero_point_change_to_the_top_eV": -0.01, "rev-vdW-DF2_prefactor_over_the_top_at_300_°C_per_s": "1.3e+13", "log10_rate_constant_per_s": {"rev-vdW-DF2": [4.3, 5.9, 7.0], "r²SCAN+rVV10": [3.5, 5.2, 6.4], "optB88-vdW": [4.2, 5.8, 6.9], "RPBE": [5.1, 6.6, 7.6], "range": [1.6, 1.4, 1.2], "range_without_RPBE": [0.8, 0.7, 0.6]}}}, "in_rev-vdW-DF2": {"apart": {"CH3C(CH2)CH2*": "C to 3 Ru (×2); H to 1 Ru (×2); C to 1 Ru", "tmm*": "C to 1 Ru; C to 2 Ru (×3)", "H*": "H to 3 Ru"}, "along_the_path": {"before": {"eV_against_the_top_on_the_structures_mesh": -0.15, "parting_C8–H10_Å": 1.13, "bonded": "C to 2 Ru; H to 1 Ru; C to 1 Ru (×2)"}, "top": {"eV_against_the_top_on_the_structures_mesh": 0.0, "parting_C8–H10_Å": 1.49, "bonded": "C to 2 Ru; H to 1 Ru (×2); C to 1 Ru (×3)"}, "after": {"eV_against_the_top_on_the_structures_mesh": -0.61, "parting_C8–H10_Å": 2.65, "bonded": "C to 2 Ru (×2); C to 1 Ru (×2); H to 3 Ru"}}, "at_the_top": {"bonds_to_the_slab_Å": {"C1–Ru(s)": [2.16, 2.33], "H3–Ru(s)": [2.01], "C4–Ru(s)": [2.32], "C5–Ru(s)": [2.14], "C8–Ru(s)": [2.25], "H10–Ru(s)": [1.69]}, "own_bonds_Å": {"C1–H3": 1.15, "C1–C4": 1.49, "C4–C5": 1.47, "C4–C8": 1.46}, "bader_charge_e": -0.46, "bader_charges_e": {"C1": -0.27, "C4": -0.07, "C5": -0.16, "C8": -0.1}, "work_function_eV": {"clean": 5.2, "with_it": 4.29}, "d_band_centre_of_the_bonded_atoms_when_clean_eV": -1.38, "largest_move_of_a_slab_atom_Å": 0.14, "wavenumbers_cm-1": "855i 102 142 183 285 319 376 403 433 447 487 594 668 799 876 933 980 993 1037 1056 1088 1250 1266 1333 1393 1412 1796 2477 2877 2917 2986 3018 3063", "structure_Å": "C1 0.00 0.00 1.63; H2 -0.62 0.58 2.35; H3 1.05 0.44 1.76; C4 0.02 -1.47 1.86; C5 1.33 -2.14 1.86; H6 1.33 -3.14 2.31; H7 2.14 -1.51 2.26; C8 -1.17 -2.13 2.38; H9 -1.89 -1.46 2.89; H10 -2.23 -2.69 1.50; H11 -0.99 -3.06 2.92; Ru(s) 1.30 0.52 -0.24; Ru(s) -1.38 0.55 0.06; Ru(s) -1.35 -2.22 0.14; Ru(s) 1.32 -2.22 -0.27"}}, "run_times": ["a search for a fragment's poses with the learned potential PET-MAD (67 atoms): 327 s on 16 vCPUs (Intel Xeon).", "a search for a step's saddles with the learned potential PET-MAD (67 atoms): 339 s on 16 vCPUs (AMD EPYC).", "rev-vdW-DF2 search for a saddle and its ends in our DFT code, with the learned potential PET-MAD choosing the steps, 2 runs (67 atoms): 456 to 805 s each on 16 vCPUs (Intel Xeon).", "rev-vdW-DF2 relaxation of a slab in our DFT code (56 atoms): 27 s on 16 vCPUs (AMD EPYC).", "rev-vdW-DF2 single point on a slab in our DFT code, with a search for lower electronic states, 3 runs (56 to 67 atoms): 19 to 987 s each on 16 vCPUs (AMD EPYC, Intel Xeon).", "r²SCAN+rVV10 single point on a slab in our DFT code, with a search for lower electronic states, 2 runs (56 to 67 atoms): 134 to 178 s each on 16 vCPUs (AMD EPYC, Intel Xeon).", "optB88-vdW single point on a slab in our DFT code, with a search for lower electronic states, 2 runs (56 to 67 atoms): 45 to 69 s each on 16 vCPUs (AMD EPYC, Intel Xeon).", "RPBE single point on a slab in our DFT code, with a search for lower electronic states, 2 runs (56 to 67 atoms): 28 to 65 s each on 16 vCPUs (AMD EPYC, Intel Xeon).", "searches for saddles and their ends with a learned potential, and not DFT (67 atoms): 15 s on one shared H100.", "rev-vdW-DF2 force constants of an adsorbate by finite differences in our DFT code, 2 runs (67 atoms): 523 to 1,034 s each on 16 vCPUs (AMD EPYC, Intel Xeon)."]}